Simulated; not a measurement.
{"formula": "Al2SiO5", "space_group": "Pnnm", "property": "point defect", "of": {"defect": "F on O's site", "site": ["O", "4g", 0.0773, 0.1371, 0]}, "method": {"name": "r²SCAN supercell at one k-point, searched from several starting structures in PBEsol, corrected for its size, and set against HSE06's band edges", "program": "VASP 6.6.1, with our DFT code for the band edges and the permittivity, and pydefect 0.10.1 for the correction", "known_error": "Twenty donors' levels were 0.15 eV from measured ones on average, but the seven deeper than 0.1 eV were 0.4 off and the worst 1.4; formation energies were 0.5 eV off for Schottky and Frenkel pairs, nearly all in halides, and a like calculation of neutral oxygen vacancies was 0.8 eV off."}, "notes": ["The remaining notes are on the crystal's structure and ground state.", "The gap in r²SCAN is typically 20 to 30% too narrow, by our tests."], "caution": "Some of these results are doubtful; see the notes after them.", "values": {"host_band_gap_eV": 6.83, "stable_charges": [1, 0], "further_charges_may_be_stable": true, "transition_levels": [{"charges": "+1/0", "above_valence_band_eV": null, "below_conduction_band_eV": null}], "formation_energy_with_fermi_level_at_valence_band_top_eV": {"+1": -3.33, "0": null, "-1": 9.5}, "formation_energy_with_fermi_level_in_mid_gap_eV": 0.08, "growth_for_these_energies": {"favours_the_defect": "most", "chemical_potentials_from_elements_at_0_K_eV": {"F": -4.88, "O": -4.55}, "in_equilibrium_with": ["elemental Si", "solid Al₂O₃ from the Materials Project", "solid Al₂SiO₄F₂ from the Materials Project"]}, "unpaired_electrons": {"+1": 0, "0": 1}}, "structure": {"cell": {"a": 7.791, "b": 7.897, "c": 5.558}, "sites": [["Al", "4e", 0, 0, 0.2418], ["Al", "4g", 0.1297, 0.3612, 0], ["Si", "4g", 0.2462, 0.7484, 0], ["O", "4g", 0.0773, 0.1371, 0], ["O", "4g", 0.1029, 0.5999, 0], ["O", "4g", 0.4247, 0.6376, 0], ["O", "8h", 0.2298, 0.8666, 0.2396]], "relaxed_in": "r²SCAN", "starting_structure": "a measured one from the Crystallography Open Database"}, "ground_state": {"method": "r²SCAN", "program": "our DFT code", "energy_above_hull_meV_per_atom": 0, "magnetic_order": "none"}, "notes_on_the_results": {"notes": ["Charges from +1 to −1 were calculated, in a supercell of 64 atoms whose images lie 9.6 Å apart. There, at one mean-value k-point, away from Γ, VASP relaxed 14 defect structures with PBEsol, and then, with r²SCAN, the best at each charge that the defect held. A relaxation stops, often at its first step in the second functional, once it is predicted to gain under 4 meV more in the first or 8 meV in the second, and that gain is counted. One that runs out of steps may have up to 50 meV left. The size correction (after Kumagai and Oba) uses a static permittivity of 5.4 to 8.6 by axis. Of three sites it is on the one that is lowest at a charge of +1, by 0.73 and 0.87 eV in PBEsol. Its other charges were started only there, and on another site its levels may differ. Of the four sites that O has, only three were calculated.", "Aligned by the mean electrostatic potential, HSE06's valence-band top lies 0.91 eV below r²SCAN's, and its conduction-band bottom 0.24 eV above r²SCAN's, whose gap is 5.68 eV with the supercell's settings. Unless it is said below, a deep level stays put while those edges move, so its depth changes by that edge's shift.", "It isn't known whether the defect can turn negative.", "At a charge of +1, it has 3 Al at 1.97 Å, where O had 3 Al at 1.82 Å. At a charge of 0 the defect has the localised electron. 26% of its orbital is on one O, with 23% on one Si, 24% in all on two more O and 6% on one Al nearby. The first O's bond to Si, of 1.64 Å, lengthens by 0.07 Å, and its 2 bonds to Al, of 1.78 to 2.12 Å, change by between −0.27 and +0.02 Å. The O moves 0.41 Å relative to those neighbours.", "At a charge of −1 it or the atoms near it can rearrange, but the best such structure that was found misses being stable by 0.01 eV where it comes nearest: it has 1 Al at 1.82 Å, where O had 3 Al at 1.82 Å (of which 2 Al are now 3.16 Å away), and lies 2.0 Å off the site.", "The following capture's numbers are only for information, and aren't settled, since the energy of one of its two charges isn't. At a charge of 0 the defect can capture a hole from the valence-band top, which frees 6.00 eV. The atoms then move, by 2.9 amu^½ Å in mass-weighted distance, and give 3.09 eV to phonons, so the emission peaks at 2.91 eV. Of that relaxation, 0.49 eV is the correction for the cell's size, mostly for the ions' polarisation beyond it. The motion and its forces are only those within the cell. By the forces that set off that motion, the phonons' mean energy is 72 meV, and so the Huang–Rhys factor is 43. That makes the band 1.11 eV wide at half its height in the cold, and 1.18 eV at 300 K. The two states' parabolas cross 0.68 eV up, which is the classical barrier to capture without light. Any error in HSE06's gap passes into these energies.", "At a charge of 0 the electron is loosely trapped. In our tests such ones came out up to 1.1 eV deeper than in HSE06, so that charge's energy and levels aren't settled.", "These numbers aren't settled, and are only for information. With the Fermi level at the valence-band top, the formation energy came out at 2.66 eV at a charge of 0. A localised carrier's energy is from an orbital of the distorted cell without it, and moves with its band edge from r²SCAN to HSE06. Counted from the valence-band top, the runs put the level (+1/0) at 6.00 eV.", "F₂ and O₂ are taken as no richer than at 1000 K and 1 bar, and all else is at 0 K. With the Fermi level less than 3.33 eV above the valence-band top its energy is below zero, so it would form until it had pushed the Fermi level back.", "Only the nearest neighbours are listed, so longer bonds may be left out. HSE06 often makes so wide a gap too narrow, by a few tenths of an eV or, in the widest, by over 2 eV, so levels may lie further from one edge or both than is given, and one just inside the true gap may be missed. The edges' error also passes into the formation energies of charged states, and of those with a shallow or localised carrier.", "Another form of this crystal is 2 meV per atom lower, so this one may be unstable to a distortion that this supercell can't hold."]}, "run_times": {"this_property": ["Our DFT code, r²SCAN single point (32 atoms, 24 k-points): 11 s on 4 vCPUs (AMD EPYC).", "Our DFT code, HSE06 single point (32 atoms, 16 k-points): 43 s on 16 vCPUs (AMD EPYC).", "Our DFT code, r²SCAN single point with band energies (32 atoms, 54 k-points, bands at 4 k-points): 16 s on 4 vCPUs (AMD EPYC).", "Our DFT code, r²SCAN DFPT Γ-point phonons, permittivity and Born charges with their ground state (32 atoms, 24 k-points, further k-points of its own for the field's response): 50 s on 16 vCPUs (AMD EPYC).", "pydefect, finite-size charge corrections, 17 runs: 2 to 3 s each on 4 vCPUs (AMD EPYC), summing to 43 s.", "Its runs, timed or not, include those on the perfect crystal, and any on an element, but not those behind its hull of competing phases."]}}